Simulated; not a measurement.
{"material": "amorphous As₃₈S₆₂", "nominal_atomic_percent": {"As": 38.0, "S": 62.0}, "how_its_cells_were_made": "A learned potential (a NEP) cooled 6 melts of about 100 atoms (starting temperature 1200 K) at 0.7 K/ps, under 0.3 GPa, and another, PET-MAD, annealed them. VASP, in r²SCAN+rVV10 without spin, then relaxed each glass's atoms and volume at 0 K. The melts were cooled under a load, which was chosen to bring six trial glasses near their measured densities. So fast a quench leaves more disorder than a real glass has, and the composition may really crystallise or unmix.", "cells": 6, "density": {"method": "The volume that VASP's r²SCAN+rVV10 gave after the learned potential's quench.", "known_error": "It was about 4% under the measured density in 32 chalcogenide glasses and films.", "g_per_cm3": 3.04}, "thermal_conductivity": {"method": "Calculated by the harmonic theory of Allen and Feldman, in r²SCAN+rVV10 without spin, by our plane-wave PAW DFT code. That relaxed each cell's atoms again at its volume, to 0.003 eV/Å, and found its force constants by perturbation theory, at 300 eV and Γ. They were interpolated to 4×4×4 wavevectors, with the long-ranged forces of the Born charges. Those forces are left out in cell 1, where the filled and empty levels at that k-point, which may be a defect's, lie within 0.5 eV, and the levels there are smeared by 0.05 eV. A mode's diffusivity sums its couplings to the others by the heat flux, and we gave that sum's delta function a Gaussian's standard deviation of 0.55 to 0.57 meV, which is four spacings of the lower half of the modes. The modes have Bose–Einstein statistics, and the structure is frozen at every temperature. Anharmonicity, the long free paths of sound waves, any electrons' heat and a film's interfaces are left out.", "known_error": "It usually reads low, and it failed its check on changes. For about 35 chalcogenide glasses and films at room temperature, it gave a median of about 0.75 of the measured value, and 0.6 to 1.15 for eight in ten. Most bulk selenides read about 0.7, as did Ge₂Sb₂Te₅, the best-measured film, while one laboratory's films and two Te-rich glasses mostly read high. It followed the changes among bulk Ge–Ga–Se glasses, but among like tellurides it did worse than assuming none. Other temperatures are unchecked, and many such glasses soften or crystallise below 600 K.", "numerical_tests": "In tests on about ten chalcogenide cells, another k-point moved the value at 300 K by up to 4%, and the recommended 500 eV by about 1% at most. Leaving out the Born charges' forces lowered it by 2 to 6%. VASP's force constants, with our own sum, gave 7% more in one cell. Twice the atoms moved GeSe₂'s by −1 ± 3%.", "cautions": ["Some of these results are doubtful; see the notes after them."], "at_300_k_w_per_m_k": 0.192, "its_standard_error_over_the_cells": 0.004, "by_cell_at_300_k_w_per_m_k": {"1": 0.177, "2": 0.186, "3": 0.193, "4": 0.193, "5": 0.197, "6": 0.208}, "thermal_diffusivity_at_300_k_mm2_per_s": 0.136, "by_temperature_w_per_m_k": {"100 K": 0.156, "150 K": 0.174, "200 K": 0.183, "250 K": 0.189, "300 K": 0.192, "400 K": 0.196, "500 K": 0.198, "600 K": 0.199}, "notes_on_the_results": {"cautions": ["In cells 3 and 6, some interpolated modes away from Γ are imaginary, and are left out."]}}, "minimum_thermal_conductivity": {"method": "Cahill and Pohl's formula, for comparison, with the speeds of sound from Voigt's averages of VASP's r²SCAN+rVV10 elastic constants. For those a learned potential proposed how the ions follow a strain.", "known_error": "It reads high. For about 35 chalcogenides, the value at 300 K was a median 1.3 times the measured one, and 1.1 to 2.1 for eight in ten. Such cells' Young's moduli average about 14% under the measured ones, so the speeds are probably a little low.", "longitudinal_and_transverse_speeds_km_per_s": [2.52, 1.33], "at_300_k_w_per_m_k": 0.32, "at_high_temperature_w_per_m_k": 0.32}, "thermodynamics": {"method": "Our harmonic sums over the same r²SCAN+rVV10 modes of our DFT code, at constant volume.", "known_error": "They weren't checked against measurements. They leave out anharmonicity, expansion, the glass transition and the configurational entropy.", "heat_capacity_j_per_g_k": {"100 K": 0.286, "150 K": 0.368, "200 K": 0.418, "250 K": 0.447, "300 K": 0.466, "400 K": 0.486, "500 K": 0.496, "600 K": 0.502}, "vibrational_entropy_at_300_k_j_per_k_and_mole_of_atoms": 34.1, "zero_point_energy_mev_per_atom": 37.6}, "vibrations": {"method": "Our sums over the same harmonic r²SCAN+rVV10 modes and Allen–Feldman diffusivities of our DFT code, with the cells pooled. A participation ratio is 1 where all atoms share a mode's energy equally.", "known_error": "They weren't checked against measurements. In four cells of various glasses, VASP's wavenumbers agreed within about 5 cm⁻¹ (root mean square). So small a cell describes the lowest band poorly, and overstates a localised mode's participation ratio.", "columns": ["per cent of the modes", "their mean diffusivity in mm²/s", "per cent of the conductivity at 300 K", "their mean participation ratio at Γ", "per cent of the infrared intensity at Γ, by the Born charges of cells 2, 3, 4, 5 and 6"], "by_wavenumber_per_cm": {"0 to 50": [11.9, 0.379, 36.7, 0.46, 0.4], "50 to 100": [17.0, 0.203, 27.9, 0.45, 1.6], "100 to 150": [15.0, 0.119, 14.1, 0.37, 3.1], "150 to 200": [12.7, 0.059, 5.8, 0.24, 4.7], "200 to 250": [4.1, 0.01, 0.3, 0.09, 1.5], "250 to 300": [6.0, 0.071, 3.0, 0.15, 40.8], "300 to 350": [14.8, 0.075, 7.5, 0.25, 33.6], "350 to 400": [16.1, 0.047, 4.7, 0.21, 13.1], "400 to 450": [0.6, 0.006, 0.0, 0.04, 0.6], "450 to 500": [1.3, 0.001, 0.0, 0.02, 0.5], "500 to 550": [0.4, 0.0, 0.0, 0.02, 0.1]}}, "dielectric_response": {"method": "Perturbation theory in r²SCAN+rVV10 by our DFT code, on one shifted k-point, with the ions' part from the harmonic modes at Γ. One soft mode can dominate that part in a cell, so these are medians over cells 2, 3, 4, 5 and 6.", "known_error": "These weren't checked against measurements, and defect levels in a quenched cell's gap can inflate them. In 99 chalcogenide cells the electronic constant was a median 6% above that of a method in VASP, and the static one 9%.", "electronic_dielectric_constant": 6.06, "static_dielectric_constant": 8.72, "mean_born_charges_e": {"As": 1.94, "S": -1.19}}, "run_times": ["r²SCAN+rVV10 relaxation, perturbation theory and Allen–Feldman sums in our DFT code (100 atoms): 526 s on 16 vCPUs (AMD EPYC).", "r²SCAN+rVV10 relaxation, perturbation theory with a field and Allen–Feldman sums in our DFT code, 5 runs (100 atoms): 498 to 723 s each on 16 vCPUs (AMD EPYC)."]}